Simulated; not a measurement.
{"formula": "Mn3Ir", "space_group": "Pmmn", "property": "magnetic moments under pressure", "method": {"name": "r²SCAN, from cells of slightly less and more volume with the shape and atoms relaxed, at 0 K", "program": "dft", "known_error": "In our tests of r²SCAN on three strongly magnetic metals, the net moment's fall with pressure was within 12% of the measured one in two of them, but three times too small in YFe₂, and in 29 crystals whose d ln m/d ln V was 1 or more, another meta-GGA found no magnetic order in half, and typically differed by a factor of two in the rest."}, "notes": ["r²SCAN can give V, Cr or Mn moments that are too large, or that the real metal lacks, and may then make it far too soft. In one test, on ten metals in which a third or more of the atoms were of those elements and had at least 1 μB, three bulk moduli were 24 to 43% below the measured ones, and the rest within 18%.", "The values leave out spin–orbit coupling.", "The remaining notes are on the crystal's structure and ground state.", "r²SCAN can give a metal moments that are too large, or that the real one lacks, and can choose the wrong order.", "r²SCAN's large moments on Mn made several metals' volumes over 5% too large in our tests."], "caution": "The crystal's structure or ground state is in some doubt; see the notes after the results.", "values": {"log_moment_slope_with_log_volume": 0.65, "hydrostatic_bulk_modulus_GPa": 133}, "structure": {"origin_choice": 2, "cell": {"a": 4.406, "b": 5.495, "c": 4.686}, "sites": [["Mn", "2a", 0.25, 0.25, 0.1562], ["Mn", "4e", 0.25, 0.5022, 0.6808], ["Ir", "2b", 0.25, 0.75, 0.1906]], "relaxed_in": "r²SCAN", "starting_structure": "a calculated one from the Alexandria database"}, "ground_state": {"method": "r²SCAN", "program": "dft", "energy_above_hull_meV_per_atom": 21, "magnetic_order": "ferrimagnetic"}, "notes_on_the_results": {"notes": ["With 2% less and more volume (steps of 0.02 in ln V), and the shape and atoms relaxed, in the same magnetic order, the pressure changes by +2.80 and −2.53 GPa, which is a bulk modulus of 133 GPa. Each 1% of volume changes a by 0.32%, b by 0.31% and c by 0.37%.", "The integral of the spin density's size, which is 3.04 μB per atom, changes by −1.31% when squeezed and by +1.29% when stretched, so d ln m/d ln V is 0.65. The net moment changes by −0.036 and +0.042 μB per formula unit.", "The remaining notes are on the crystal's structure and ground state.", "The crystal lies 21 meV per atom above another structure of this formula, one built by analogy with a form of Re₃Ir, in space group Pm-3m.", "A non-collinear magnetic order, of which none was calculated, is likely to be lower."]}, "run_times": {"this_property": ["r²SCAN relaxation in a fixed cell, 8 runs (8 atoms, 784 k-points, spin-polarised): from 22 s (2 steps) to 58 s (4 steps) on 16 vCPUs (AMD EPYC), summing to 4.3 min."]}}